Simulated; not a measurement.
{"formula": "BaLaCoO4", "space_group": "P2_12_12_1", "property": "magnetic ground state among collinear orders", "method": {"name": "r²SCAN+U (U = 2.3 eV on Co)", "program": "dft", "known_error": "On oxides and halides with a U in our tests, it told rightly whether a magnet has a net moment or is an antiferromagnet in 158 of 184, missed measured ordered moments by 0.3 μB on average, and gave an order to 10 of 11 that really have none. Its competing phases and elements may have used any of our builds. Put on one zero, their energies agreed within 0.13 meV per atom in nine of ten, but about one magnetic run in fifty ended in another state."}, "notes": ["The moments are spins alone, and a site's is that within a sphere whose radius is about 0.4 of its atom's shortest bond.", "A label such as O1 counts that element's sites, in the structure's order.", "In our tests on oxides, the gap in r²SCAN with a U missed measured ones by 0.5 eV on average, and was about as often too wide as too narrow."], "caution": "Some of these results are doubtful; see the notes after them.", "values": {"magnetic_order": "antiferromagnetic", "kind_of_order_is_decided_in_this_method": true, "net_moment_μB_per_formula_unit": 0.0, "site_moments_μB": {"Co": [2.78, -2.78], "O1": [0.19, -0.19], "O2": [0.18, -0.18], "O3": [0.17, -0.17], "O4": [0.19, -0.19]}, "list_of_orders": [{"order": "the ground state's order (spins opposed in all of the Co–Co pairs at 4.53 Å, all at 4.90 Å and none at 5.83 Å)", "energy_meV_per_magnetic_atom": -16.0}, {"order": "spins opposed in all of the Co–Co pairs at 4.53 Å, half at 4.90 Å and half at 5.83 Å", "energy_meV_per_magnetic_atom": -16.0}, {"order": "spins opposed in all of the Co–Co pairs at 4.53 Å, none at 4.90 Å and all at 5.83 Å", "energy_meV_per_magnetic_atom": -15.4}, {"order": "spins opposed in half of the Co–Co pairs at 4.53 Å, none at 4.90 Å and half at 5.83 Å", "energy_meV_per_magnetic_atom": -9.7}, {"order": "parallel spins", "energy_meV_per_magnetic_atom": 0}]}, "structure": {"cell": {"a": 5.89, "b": 7.097, "c": 10.14}, "sites": [["Ba", "4a", 0.0038, 0.0834, 0.4219], ["La", "4a", 0.0106, 0.2476, 0.7991], ["Co", "4a", 0.0083, 0.5441, 0.4169], ["O", "4a", 0.0059, 0.9032, 0.9244], ["O", "4a", 0.1777, 0.7482, 0.4735], ["O", "4a", 0.2406, 0.451, 0.3029], ["O", "4a", 0.2399, 0.9783, 0.1824]], "relaxed_in": "r²SCAN+U (U = 2.3 eV on Co)", "starting_structure": "a guess, made by putting other elements into another crystal's structure, and relaxing or resizing it with learned potentials"}, "ground_state": {"method": "r²SCAN+U", "program": "dft", "energy_above_hull_meV_per_atom": 0}, "notes_on_the_results": {"notes": ["By their coarse meshes of k-points, the list's energies can be several meV off.", "Spins are opposed in all of the Co–Co pairs at 4.48 Å and in all at 4.90 Å. The spins form alternating (101) layers, 1.7 to 3.4 Å apart.", "This is the lowest state found from 13 collinear starts. The list's distances and energies, per Co, are from rougher runs with fewer k-points, on the structure relaxed from parallel spins. With the two compared states relaxed and with the full k-points, this state lies 18.0 meV per Co below parallel spins. The list leaves out further states, from −8.9 up.", "The electrons with a U may settle in several states, and this is the lowest that a search found in this cell."]}}